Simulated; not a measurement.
{"material": "amorphous SiO₂/largely crystalline HfO₂ with an oxide layer of Ag", "family": "dipole layers between amorphous silica and largely crystalline hafnia", "design": {"dopant": "Ag", "codopant": null, "share": 50}, "added_cations_1e14_per_cm2": {"Ag": 7.26}, "method": "Learned potentials made this structure. NEP89 quenched the two films, and PET-MAD relaxed them, and then, with every mass set to 25 u, melted the middle of the stack at 5000 K, held it at 3200 K for 4.5 ps, cooled it to 1400 K in 9 ps and then to 100 K, and relaxed it. r²SCAN at 500 eV (PAW, Γ point, dipole correction) then relaxed it for up to 12 steps, towards 0.12 eV/Å. Atoms tagged 0 stayed where the potentials put them, and those tagged 2 moved as one body. The undoped stacks' and crystalline oxides' values were calculated beforehand in the DFT code, with the same PAW files. A threshold shift is the vacuum step of a blank, which is the same stack with a layer of HfO₂, less this stack's.", "check_against_measurements": "This method missed its check: for six elements, differences between mean shifts were 0.32 V off, where 0.25 was allowed and predicting no change gives 0.44. That supports a large change's direction, and not its size. The other quantities are unchecked. No measured shift was compared for Ag.", "limits": "There is no silicon channel, gate metal or fixed charge, and the layer was put at the interface by hand. The potentials have no explicit long-range electrostatics. PET-MAD's energies favour large dipoles more than r²SCAN's do, so it probably exaggerates differences between layers. The slab's free faces can set its gap. The melt's height is fixed by an assumed volume for each oxide, which the added thickness mostly repeats.", "note": "This is one small glass. Its step scatters from glass to glass by 0.6 to 1.2 V, depending on the layer, so only the mean of many is a prediction. A state's shares are as the DFT code divides it among the atoms, and another division would give other shares.", "zero_of_the_shifts": "The blank only adds HfO₂ to HfO₂, which should shift nothing, yet its vacuum step lies 0.26 ± 0.05 V from that of the stack with no layer, for an unknown cause. So the zero of these shifts is unsure by about that much, and those from the blank were mostly more negative than the measured ones.", "threshold_shift_of_all_cells_V": {"mean": -0.943, "standard_error": 0.082, "cells": 121, "mean_from_the_stack_with_no_layer": -0.669}, "r2SCAN": {"vacuum_step_hafnia_less_silica_eV": 0.719, "slab_gap_eV": 2.011, "highest_filled_state_shares": {"O": 0.96, "Si": 0.0, "Hf": 0.04, "Ag": 0.0}, "lowest_empty_state_shares": {"O": 0.43, "Si": 0.04, "Hf": 0.03, "Ag": 0.5}, "threshold_shift_V": -2.647, "largest_force_left_eV_per_angstrom": 0.094, "dopants": {"Ag": {"effective_coordination_number": 2.94, "oxygen_bond_angstrom": 2.294, "share_of_its_oxygens_on_Si": 0.6, "share_of_its_oxygens_on_Hf": 0.6}}, "Si_O_Si_bridges": 43, "oxygens_on_one_Si": 10, "O_O_bonds": 0}, "structure_from_the_learned_potentials": {"cell_angstrom": [10.5, 10.5, 28.0], "elements": "O O O O Si O O Si Si Si O O Si O O O O Si Si O O O O O Si Si O Si O O O O O Si Si Si O Si Si Si Si O O O O O O Si O O O O O O O O O O Si Si Si O O Si O O Si O O O Si O O O O O Hf O O Hf O O O O Hf O O O O O O O Hf O Hf O Hf O O Hf O O Hf Hf Hf Hf O Hf Hf O O Hf O O Hf O O O O O O Hf Hf O Hf O O O O O Hf Hf Hf O O Hf O Hf O O Hf O O O O Ag O Ag O O Ag Ag Ag Ag Ag Ag", "tags": "101101000001100010010001011001010111111110001101100101011110111010010001211112222122122111112211122211121112211212122121211121121212222212211222111111111111", "positions_angstrom": [[2.828, 7.139, 9.686], [8.428, 9.501, 7.24], [1.257, 2.505, 9.437], [0.566, 6.67, 18.08], [6.46, 1.243, 5.763], [7.56, 7.27, 12.078], [7.334, 5.438, 5.48], [0.918, 10.482, 6.277], [5.293, 10.36, 8.008], [8.407, 6.592, 5.938], [3.147, 2.494, 5.846], [1.524, 3.96, 17.913], [6.687, 8.079, 11.021], [2.041, 4.934, 5.816], [6.105, 4.55, 7.73], [6.341, 0.931, 7.356], [5.028, 10.354, 9.602], [0.314, 2.493, 8.09], [7.405, 8.448, 7.935], [1.798, 9.886, 10.006], [0.814, 1.424, 7.0], [8.409, 8.034, 5.108], [5.873, 8.886, 7.546], [4.684, 5.178, 9.933], [0.693, 5.272, 6.684], [5.046, 10.387, 11.212], [5.354, 1.439, 11.688], [3.574, 0.929, 5.891], [9.287, 2.164, 8.483], [5.295, 2.707, 9.434], [3.861, 0.274, 7.367], [3.638, 9.885, 11.892], [2.281, 0.068, 5.379], [0.538, 9.443, 9.076], [0.542, 9.449, 14.159], [1.597, 5.279, 11.962], [3.157, 5.818, 11.902], [1.271, 6.718, 9.405], [9.039, 1.285, 9.817], [0.374, 3.298, 16.96], [2.03, 10.116, 11.593], [7.872, 6.982, 7.43], [10.147, 10.115, 5.329], [5.003, 0.852, 5.093], [6.291, 9.512, 11.736], [0.217, 7.936, 9.536], [0.218, 3.897, 7.349], [6.329, 2.33, 10.634], [1.78, 1.201, 11.812], [9.927, 5.966, 5.913], [1.153, 6.205, 7.912], [5.17, 7.444, 10.901], [7.592, 0.254, 5.103], [1.068, 9.238, 12.561], [3.555, 4.084, 7.857], [7.476, 1.223, 10.162], [0.213, 8.044, 14.962], [7.084, 3.571, 11.221], [0.998, 2.38, 11.043], [6.264, 4.364, 6.098], [3.964, 6.431, 10.613], [9.78, 10.368, 9.55], [0.866, 5.643, 10.542], [4.898, 4.13, 8.77], [9.869, 2.03, 11.078], [6.743, 2.852, 5.648], [3.355, 4.049, 6.231], [1.485, 3.632, 11.944], [0.94, 9.397, 7.481], [4.732, 4.597, 5.543], [8.635, 9.6, 5.63], [7.39, 8.361, 9.574], [4.686, 9.605, 21.092], [8.24, 2.429, 14.996], [8.598, 0.937, 19.319], [5.478, 2.256, 18.265], [5.28, 0.595, 16.953], [7.455, 0.859, 22.851], [2.157, 9.603, 20.885], [0.915, 2.605, 22.474], [7.455, 7.861, 22.863], [9.319, 3.046, 17.433], [7.455, 4.354, 22.857], [5.012, 4.359, 22.9], [3.511, 2.973, 17.912], [5.012, 7.853, 22.902], [4.69, 2.607, 21.086], [0.05, 4.277, 15.669], [8.551, 9.318, 16.774], [8.475, 4.354, 19.359], [7.358, 1.018, 17.258], [0.895, 5.84, 13.262], [6.16, 2.606, 22.48], [9.934, 9.605, 21.094], [2.245, 5.976, 18.735], [3.648, 4.459, 19.224], [7.543, 2.626, 18.684], [5.013, 0.858, 22.902], [7.406, 6.114, 20.902], [6.159, 9.605, 22.483], [6.832, 5.082, 14.926], [8.594, 7.893, 19.094], [2.069, 0.214, 16.826], [0.91, 6.106, 22.476], [8.15, 0.453, 15.448], [8.479, 4.291, 15.888], [3.811, 9.567, 16.692], [3.572, 7.856, 21.371], [6.154, 6.106, 22.483], [3.782, 1.546, 15.97], [1.855, 10.131, 14.816], [8.819, 7.857, 21.385], [5.876, 9.502, 18.231], [7.405, 9.607, 20.898], [5.426, 5.409, 16.341], [4.689, 6.108, 21.083], [10.267, 4.359, 22.904], [5.214, 7.335, 15.654], [2.208, 7.859, 22.849], [3.296, 6.391, 17.016], [9.935, 6.109, 21.09], [7.77, 6.054, 18.643], [4.51, 7.974, 17.643], [3.095, 1.068, 18.408], [3.575, 4.357, 21.368], [6.98, 4.266, 17.34], [8.695, 6.223, 16.831], [2.162, 2.608, 20.885], [3.373, 7.679, 19.226], [2.208, 4.353, 22.842], [10.098, 7.921, 16.912], [3.577, 0.856, 21.368], [8.823, 4.358, 21.383], [10.268, 0.857, 22.903], [9.938, 2.609, 21.09], [0.914, 9.603, 22.475], [5.912, 6.496, 18.088], [8.825, 0.857, 21.38], [2.208, 0.854, 22.839], [0.749, 9.439, 17.456], [7.804, 9.741, 18.65], [2.159, 6.112, 20.89], [10.266, 7.854, 22.907], [7.41, 2.612, 20.896], [4.074, 4.019, 16.226], [3.846, 8.795, 14.378], [1.012, 1.903, 16.454], [6.5, 7.601, 13.975], [6.242, 0.089, 15.145], [9.673, 10.324, 14.228], [2.37, 3.229, 14.688], [9.454, 6.644, 12.81], [4.696, 1.628, 13.948], [1.936, 6.116, 15.237], [8.734, 2.568, 12.945], [6.79, 4.642, 12.929]]}, "structure_after_r2SCAN": {"cell_angstrom": [10.5, 10.5, 28.0], "elements": "O O O O Si O O Si Si Si O O Si O O O O Si Si O O O O O Si Si O Si O O O O O Si Si Si O Si Si Si Si O O O O O O Si O O O O O O O O O O Si Si Si O O Si O O Si O O O Si O O O O O Hf O O Hf O O O O Hf O O O O O O O Hf O Hf O Hf O O Hf O O Hf Hf Hf Hf O Hf Hf O O Hf O O Hf O O O O O O Hf Hf O Hf O O O O O Hf Hf Hf O O Hf O Hf O O Hf O O O O Ag O Ag O O Ag Ag Ag Ag Ag Ag", "tags": "101101000001100010010001011001010111111110001101100101011110111010010001211112222122122111112211122211121112211212122121211121121212222212211222111111111111", "positions_angstrom": [[2.877, 7.16, 9.657], [8.428, 9.501, 7.24], [1.272, 2.583, 9.414], [0.736, 7.097, 17.912], [6.46, 1.243, 5.763], [7.623, 7.302, 12.069], [7.334, 5.438, 5.48], [0.918, 10.482, 6.277], [5.293, 10.36, 8.008], [8.407, 6.592, 5.938], [3.147, 2.494, 5.846], [1.691, 4.411, 17.726], [6.727, 8.092, 11.036], [2.041, 4.934, 5.816], [6.105, 4.55, 7.73], [6.341, 0.931, 7.356], [5.064, 10.37, 9.596], [0.314, 2.493, 8.09], [7.405, 8.448, 7.935], [1.855, 9.971, 9.937], [0.814, 1.424, 7.0], [8.409, 8.034, 5.108], [5.873, 8.886, 7.546], [4.726, 5.21, 9.902], [0.693, 5.272, 6.684], [5.098, 10.415, 11.205], [5.396, 1.469, 11.659], [3.574, 0.929, 5.891], [9.287, 2.164, 8.483], [5.297, 2.709, 9.423], [3.861, 0.274, 7.367], [3.68, 9.92, 11.849], [2.281, 0.068, 5.379], [0.57, 9.476, 9.081], [0.584, 9.79, 14.043], [1.61, 5.36, 11.941], [3.197, 5.8, 11.858], [1.316, 6.749, 9.39], [9.067, 1.292, 9.828], [0.529, 3.748, 16.786], [2.098, 10.237, 11.518], [7.872, 6.982, 7.43], [10.147, 10.115, 5.329], [5.003, 0.852, 5.093], [6.334, 9.537, 11.735], [0.276, 7.972, 9.549], [0.218, 3.897, 7.349], [6.358, 2.361, 10.615], [1.937, 1.334, 11.703], [9.927, 5.966, 5.913], [1.153, 6.205, 7.912], [5.208, 7.46, 10.913], [7.592, 0.254, 5.103], [1.076, 9.43, 12.466], [3.555, 4.084, 7.857], [7.505, 1.25, 10.167], [0.249, 8.405, 14.857], [7.079, 3.624, 11.184], [1.027, 2.462, 11.024], [6.264, 4.364, 6.098], [4.007, 6.453, 10.6], [9.795, 10.373, 9.544], [0.9, 5.674, 10.506], [4.898, 4.13, 8.77], [9.922, 2.032, 11.06], [6.743, 2.852, 5.648], [3.355, 4.049, 6.231], [1.392, 3.726, 11.964], [0.94, 9.397, 7.481], [4.732, 4.597, 5.543], [8.635, 9.6, 5.63], [7.4, 8.383, 9.567], [4.901, 10.103, 20.869], [8.361, 2.903, 14.862], [8.79, 1.428, 19.095], [5.643, 2.767, 18.072], [5.39, 1.079, 16.818], [7.67, 1.357, 22.629], [2.372, 10.102, 20.663], [1.13, 3.104, 22.252], [7.669, 8.359, 22.641], [9.47, 3.501, 17.245], [7.669, 4.852, 22.635], [5.226, 4.858, 22.678], [3.669, 3.45, 17.738], [5.226, 8.352, 22.68], [4.905, 3.106, 20.864], [0.204, 4.728, 15.504], [8.689, 9.808, 16.589], [8.665, 4.846, 19.137], [7.472, 1.484, 17.087], [0.976, 6.087, 13.189], [6.374, 3.104, 22.258], [10.148, 10.103, 20.872], [2.445, 6.463, 18.544], [3.842, 4.96, 19.006], [7.717, 3.114, 18.492], [5.227, 1.356, 22.68], [7.62, 6.612, 20.68], [6.373, 10.103, 22.261], [7.022, 5.616, 14.706], [8.804, 8.386, 18.845], [2.209, 0.646, 16.623], [1.124, 6.604, 22.254], [8.255, 0.915, 15.289], [8.641, 4.794, 15.708], [3.955, 10.03, 16.458], [3.786, 8.354, 21.149], [6.369, 6.605, 22.261], [3.911, 2.015, 15.76], [1.906, 10.506, 14.644], [9.033, 8.356, 21.162], [6.022, 9.976, 18.045], [7.619, 10.105, 20.676], [5.606, 5.892, 16.149], [4.903, 6.606, 20.861], [10.482, 4.858, 22.682], [5.416, 7.82, 15.478], [2.423, 8.357, 22.627], [3.471, 6.861, 16.792], [10.149, 6.607, 20.868], [7.918, 6.536, 18.47], [4.692, 8.461, 17.429], [3.371, 1.487, 18.16], [3.789, 4.855, 21.146], [7.146, 4.761, 17.143], [8.844, 6.704, 16.645], [2.376, 3.106, 20.663], [3.552, 8.162, 19.001], [2.423, 4.851, 22.62], [10.211, 8.374, 16.848], [3.791, 1.354, 21.146], [9.037, 4.856, 21.161], [10.482, 1.355, 22.681], [10.152, 3.108, 20.868], [1.128, 10.102, 22.253], [6.079, 6.984, 17.892], [9.04, 1.355, 21.158], [2.422, 1.352, 22.617], [0.9, 9.898, 17.297], [7.949, 10.246, 18.466], [2.373, 6.61, 20.667], [10.48, 8.352, 22.685], [7.625, 3.11, 20.674], [4.275, 4.478, 16.073], [3.9, 9.006, 14.255], [1.167, 2.347, 16.295], [7.145, 8.376, 14.184], [6.378, 0.497, 14.968], [9.73, 10.694, 14.031], [2.591, 3.752, 14.594], [9.535, 6.894, 12.851], [4.712, 1.962, 13.775], [2.085, 6.557, 15.082], [8.826, 2.953, 12.807], [6.801, 4.899, 12.785]]}, "run_times": ["melt and quench of 2 cells with the learned potential PET-MAD, 64 runs (156 atoms): 2,082 to 5,046 s each on 4 vCPUs (AMD EPYC, Intel Xeon).", "r²SCAN relaxation, 124 runs (156 atoms): 103 to 966 s each on 16 vCPUs (AMD EPYC, Intel Xeon).", "HSE06 single point, 4 runs (156 atoms): 426 to 676 s each on 16 vCPUs (AMD EPYC, Intel Xeon)."]}